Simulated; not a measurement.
{"formula": "Cu2AsS3", "space_group": "Cmc2_1", "property": "electric field gradients and quadrupole couplings", "method": {"name": "r²SCAN", "program": "dft", "known_error": "In our tests on 74 crystals, 83 quadrupole couplings of various elements lay typically 10% from the measured ones, and within 25% four times in five, though small ones can be far off."}, "notes": ["The gradients are for atoms at rest. Vzz is the tensor's principal value of largest size. A coupling is the size of eQVzz/h, for the isotope's tabulated quadrupole moment Q (Stone, IAEA, INDC(NDS)-0833, 2021). A site's number counts its element's sites in the structure's order."], "caution": "Some of these results are doubtful; see the notes after them.", "structure": {"cell": {"a": 10.775, "b": 7.253, "c": 6.043}, "sites": [["Cu", "8b", 0.1765, 0.1504, 0], ["As", "4a", 0, 0.3038, 0.4857], ["S", "4a", 0, 0.2601, 0.8506], ["S", "8b", 0.1754, 0.1473, 0.3731]], "relaxed_in": "r²SCAN", "starting_structure": "a calculated one from the Alexandria database"}, "values": {"sites": {"Cu": {"Vzz_1e21_V_per_m2": 2.8, "asymmetry": 0.89, "Vzz_axis": "at 40° to its shortest bond (to S)", "isotope": "63Cu", "quadrupole_coupling_size_MHz": 14.9, "highest_NQR_line_MHz": 8.37}, "As": {"Vzz_1e21_V_per_m2": -15.6, "asymmetry": 0.2, "isotope": "75As", "quadrupole_coupling_size_MHz": 117, "highest_NQR_line_MHz": 59.0}, "S1": {"Vzz_1e21_V_per_m2": 14.1, "asymmetry": 0.12, "isotope": "33S", "quadrupole_coupling_size_MHz": 23.7, "highest_NQR_line_MHz": 11.9}, "S2": {"Vzz_1e21_V_per_m2": 12.2, "asymmetry": 0.3, "isotope": "33S", "quadrupole_coupling_size_MHz": 20.4, "highest_NQR_line_MHz": 10.4}}}, "ground_state": {"method": "r²SCAN", "program": "dft", "energy_above_hull_meV_per_atom": 72, "magnetic_order": "none"}, "notes_on_the_results": {"notes": ["By Löwdin's projections, Cu's d orbitals hold 9.69 electrons, and dxy + dx²−y² − (dxz + dyz)/2 − dz² is 0.00, with z along the axis of Vzz. These counts move charge from anions to cations, so they compare only between sites with like neighbours, and to about 0.03 electron. A positive imbalance makes Vzz more positive, but uneven p orbitals, which aren't counted, often outweigh it.", "At As, S1 and S2, a coarser mesh of k-points may change the gradient by up to a quarter, or by 0.04 × 10²¹ V/m² where it is small.", "Where the asymmetry is near 1, Vzz's sign and axis say little."]}, "run_times": {"this_property": ["r²SCAN single point with electric field gradients (12 atoms, 900 k-points): 24 s on 16 vCPUs (AMD EPYC).", "r²SCAN single point with electric field gradients (12 atoms, 360 k-points): 58 s on 4 vCPUs (Intel Xeon).", "r²SCAN single point (12 atoms, 360 k-points): 71 s on 4 vCPUs (AMD EPYC).", "Together these used 15 vCPU-minutes."]}}